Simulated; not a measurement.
{"formula": "Ca2MgAu4Zn3", "space_group": "P-4m2", "property": "Mössbauer parameters", "of": {"nucleus": "197Au"}, "method": {"name": "r²SCAN", "program": "dft", "known_error": "Those of linear gold(I) were 11 to 38% too small, and those of square-planar gold(III) up to 1.9 mm/s off, most of all where the measured one is near zero."}, "notes": ["Spin–orbit coupling is left out, which can move the gradients at and beside Au. In our tests it moved some heavy elements' by next to nothing, and Bi's in Bi₂Se₃ by over half.", "The line was fitted to shifts from −1.47 to +2.45 mm/s, so one outside that range may be further off."], "caution": "Some of these results are doubtful; see the notes after them.", "structure": {"cell": {"a": 4.301, "c": 11.1}, "sites": [["Ca", "2g", 0, 0.5, 0.2645], ["Mg", "1a", 0, 0, 0], ["Au", "1c", 0.5, 0.5, 0.5], ["Au", "1d", 0, 0, 0.5], ["Au", "2g", 0, 0.5, 0.8557], ["Zn", "1b", 0.5, 0.5, 0], ["Zn", "2g", 0, 0.5, 0.6295]], "relaxed_in": "r²SCAN", "starting_structure": "a calculated one from the Alexandria database"}, "values": {"sites": {"Au1": {"isomer_shift_mm_per_s": null, "quadrupole_splitting_mm_per_s": 0.68, "Vzz_1e21_V_per_m2": 6.42, "asymmetry": 0, "Vzz_axis": "along c"}, "Au2": {"isomer_shift_mm_per_s": null, "quadrupole_splitting_mm_per_s": 0.78, "Vzz_1e21_V_per_m2": 7.31, "asymmetry": 0, "Vzz_axis": "along c"}, "Au3": {"isomer_shift_mm_per_s": null, "quadrupole_splitting_mm_per_s": -1.68, "Vzz_1e21_V_per_m2": -14.8, "asymmetry": 0.64, "Vzz_axis": "along c (towards a neighbouring Zn)"}}}, "ground_state": {"method": "r²SCAN", "program": "dft", "energy_above_hull_meV_per_atom": 45, "magnetic_order": "none"}, "notes_on_the_results": {"notes": ["The parameters are for atoms at rest. Velocities are for the γ ray of 77.3 keV. The splitting has the sign of eQVzz, for the ground level's tabulated quadrupole moment Q of +547 mb (Stone, IAEA, INDC(NDS)-0833, 2021). A site's number counts its element's sites in the structure's order.", "At Au1 the isomer shift comes out as +3.79 mm/s.", "At Au1, a coarser mesh of k-points changes the quadrupole splitting by 0.10 mm/s.", "At Au2 the isomer shift comes out as +3.79 mm/s.", "At Au2, a coarser mesh of k-points changes the quadrupole splitting by 0.10 mm/s.", "At Au3 the isomer shift comes out as +5.80 mm/s.", "By Löwdin's projections in the DFT code, Au1's d orbitals hold 9.77 electrons, and dxy + dx²−y² − (dxz + dyz)/2 − dz² is +0.01, with z along the axis of Vzz; Au2's d orbitals hold 9.77 electrons, and dxy + dx²−y² − (dxz + dyz)/2 − dz² is +0.01, with z along the axis of Vzz; Au3's d orbitals hold 9.78 electrons, and dxy + dx²−y² − (dxz + dyz)/2 − dz² is +0.01, with z along the axis of Vzz. These counts move charge from anions to cations, so they compare only between sites with like neighbours, and to about 0.03 electron. A positive imbalance makes Vzz more positive, but uneven p orbitals, which aren't counted, often outweigh it.", "The isomer shift is against a source in Pt, from the density at the nucleus by a straight line that is fitted to the measured shifts of 12 sites. It misses those by nearly a fifth of their range, so the shift isn't given as a value."]}, "run_times": {"this_property": ["r²SCAN single point with electric field gradients (10 atoms, 1,960 k-points): 3.7 min on 4 vCPUs (Intel Xeon).", "r²SCAN single point with electric field gradients on a coarser k-mesh as a check (10 atoms, 968 k-points): 51 s on 4 vCPUs (Intel Xeon).", "r²SCAN single point (10 atoms, 432 k-points): 44 s on 4 vCPUs (AMD EPYC).", "Together these used 21 vCPU-minutes."]}}